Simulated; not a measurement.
{"formula": "Tl3La2USe6", "space_group": "C2/m", "property": "altermagnetism and spin splitting", "method": {"name": "r²SCAN+rVV10", "program": "dft", "known_error": "Its classing of a given order agreed with a second analysis for all 137 antiferromagnets in our tests, so it is as sure as the calculated order and structure."}, "notes": ["These values belong to the calculated collinear order, which may well not be the real one, and another order would have others.", "The values leave out spin–orbit coupling.", "The remaining notes are on the crystal's structure and ground state.", "A partly filled 5f shell has several states in r²SCAN, and a calculation can end in one that is up to 0.1 eV per atom above the lowest, with another gap and another ranking of the magnetic orders.", "The moments on uranium are the spins alone, without the orbital moment, which opposes the spin and is usually as large or larger. The real moments on uranium, and their order, may be quite different, or they may vanish.", "r²SCAN puts the filled 5f levels of uranium too high and the empty ones too low, so the real gap may be much wider than r²SCAN's.", "r²SCAN+rVV10 can choose the wrong magnetic order, or give one to a crystal that really has none."], "caution": "The crystal's structure or ground state is in some doubt; see the notes after the results.", "values": {"is_altermagnet": false, "largest_spin_moment_within_a_sphere_μB": 2.62}, "structure": {"cell": {"a": 7.524, "b": 13.029, "c": 8.036, "beta": 108.18}, "sites": [["Tl", "2a", 0, 0, 0], ["Tl", "4g", 0, 0.3324, 0], ["La", "4h", 0, 0.1666, 0.5], ["U", "2d", 0, 0.5, 0.5], ["Se", "4i", 0.2449, 0, 0.7151], ["Se", "8j", 0.2345, 0.3366, 0.7131]], "relaxed_in": "r²SCAN+rVV10", "starting_structure": "a calculated one from the Alexandria database"}, "ground_state": {"method": "r²SCAN+rVV10", "program": "dft", "energy_above_hull_meV_per_atom": 19, "magnetic_order": "antiferromagnetic"}, "notes_on_the_results": {"notes": ["In the calculated order, spins are opposed in 2/3 of the U–U pairs at 7.52 Å and in none at 8.04 Å. The real crystal's pattern can be another.", "It isn't an altermagnet, since a translation takes one spin's atoms to the other's, which makes the two spins' bands the same at every k-point. None of the orders that were searched is one.", "The remaining notes are on the crystal's structure and ground state.", "The ground state's band edges weren't searched for again with spin–orbit coupling, so its gap with that may be too wide."]}}